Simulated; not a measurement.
{"formula": "Ge2Sb2S5", "space_group": "P-3m1", "property": "Raman spectrum", "method": {"name": "harmonic modes at Γ, from force constants by displacements in r²SCAN+rVV10", "program": "The DFT code, with our own scripts for the modes and their symmetries", "known_error": "In our tests on 8 metals, half of 23 measured Raman lines were met within 2.1%, but three were 13 to 15% off."}, "notes": ["Only a few kinds of bond are examined in naming a mode's motion, so it may also stretch others.", "The lines' areas aren't calculated.", "The k-points can move a metal's low modes far: in our tests a denser mesh raised one by half in one metal, and made a large imaginary one real in another.", "Wavevectors q are in the reciprocal axes of the conventional cell.", "The values leave out spin–orbit coupling."], "caution": "Some of these results are doubtful; see the notes after them.", "structure": {"cell": {"a": 3.788, "c": 16.532}, "sites": [["Ge", "2c", 0, 0, 0.3415], ["Sb", "2d", "1/3", "2/3", 0.1121], ["S", "1a", 0, 0, 0], ["S", "2d", "1/3", "2/3", 0.4127], ["S", "2d", "1/3", "2/3", 0.7969]], "relaxed_in": "r²SCAN+rVV10", "starting_structure": "a calculated one from the Alexandria database"}, "values": {"lines_allowed_by_symmetry": 8, "strongest_line_cm-1": null, "strongest_line_percent_of_area": null, "strongest_line_efficiency_1e-9_per_cm_per_sr": null, "total_efficiency_1e-9_per_cm_per_sr": null, "lines": [{"frequency_cm-1": 43, "symmetry": "Eg", "kinetic_energy_and_motion": "Ge 61%, S 24%"}, {"frequency_cm-1": 55, "symmetry": "A1g", "kinetic_energy_and_motion": "Ge 67%, S 31%"}, {"frequency_cm-1": 55, "symmetry": "Eg", "kinetic_energy_and_motion": "Sb 76%"}, {"frequency_cm-1": 99, "symmetry": "A1g", "kinetic_energy_and_motion": "Sb 70%, S 29%"}, {"frequency_cm-1": 178, "symmetry": "Eg", "kinetic_energy_and_motion": "S 88%; stretches Sb–S"}, {"frequency_cm-1": 218, "symmetry": "Eg", "kinetic_energy_and_motion": "S 76%, Ge 24%; stretches Ge–S"}, {"frequency_cm-1": 284, "symmetry": "A1g", "kinetic_energy_and_motion": "S 72%, Sb 28%; stretches Sb–S"}, {"frequency_cm-1": 299, "symmetry": "A1g", "kinetic_energy_and_motion": "S 68%, Ge 32%; stretches Ge–S"}], "optical_modes_by_where_symmetry_allows_them": {"Raman": "4A1g + 4Eg", "infrared": "4A2u + 4Eu"}}, "ground_state": {"method": "r²SCAN+rVV10", "program": "dft", "energy_above_hull_meV_per_atom": 141, "magnetic_order": "none"}, "notes_on_the_results": {"notes": ["In r²SCAN+rVV10 the crystal has no gap, so any laser would be in resonance.", "Its harmonic spectrum, by frozen waves, leaves it unsettled whether any mode is imaginary. The lowest came out at 33i cm⁻¹ at q = (1/5, 1/5, 2/5).", "The remaining notes are on the crystal's structure and ground state.", "The ground state's bands, in r²SCAN+rVV10, touch or overlap only slightly, and that functional can close a real gap."]}, "run_times": {"this_property": ["r²SCAN+rVV10 finite-difference Γ-point phonons with their ground state (9 atoms, 441 k-points): 3.6 min on 16 vCPUs (Intel Xeon)."]}}